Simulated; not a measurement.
{"formula": "CuAlS2", "space_group": "P-4m2", "property": "point defect", "of": {"defect": "interstitial H"}, "method": {"name": "r²SCAN supercell at one k-point, searched from several starting structures in PBEsol, corrected for its size, and set against HSE06's band edges", "program": "VASP 6.6.1, with our DFT code for the band edges and the permittivity, and pydefect 0.10.1 for the correction", "known_error": "Hydrogen's levels were 0.07 eV from measured ones on average in eight semiconductors; formation energies were 0.5 eV off for Schottky and Frenkel pairs, nearly all in halides, and a like calculation of neutral oxygen vacancies was 0.8 eV off."}, "notes": ["Charges from +1 to −1 were calculated, in a supercell of 48 atoms whose images lie 9.9 Å apart. There, at one mean-value k-point, away from Γ, VASP relaxed eleven defect structures with PBEsol, and then, with r²SCAN, the best at each charge that the defect held. A relaxation stops, often at its first step in the second functional, once it is predicted to gain under 4 meV more in the first or 8 meV in the second, and that gain is counted. One that runs out of steps may have up to 50 meV left. The size correction (after Kumagai and Oba) uses a static permittivity of 7.7 to 8.2 by axis.", "H₂ is taken as no richer than at 1000 K and 1 bar, and all else is at 0 K. Steam and hydrogen's other gaseous compounds are counted only as solids at 0 K, so in a crystal that hydrogen reduces easily the true formation energy is higher.", "Only its likeliest places were calculated, so a lower one may have been missed. Only the nearest neighbours are listed, so longer bonds may be left out. HSE06 often makes so wide a gap too narrow, by a few tenths of an eV or, in the widest, by over 2 eV, so levels may lie further from one edge or both than is given, and one just inside the true gap may be missed. The edges' error also passes into the formation energies of charged states, and of those with a shallow or localised carrier.", "The remaining notes are on the crystal's structure and ground state.", "r²SCAN puts Cu's and Ag's filled d levels too high, so such a compound's gap is typically 0.6 to 1.1 eV too narrow, and can close."], "caution": "Some of these results are doubtful; see the notes after them.", "values": {"host_band_gap_eV": 2.76, "stable_charges": [1, -1], "transition_levels": [{"charges": "+1/-1", "above_valence_band_eV": 1.1, "below_conduction_band_eV": 1.65}], "formation_energy_with_fermi_level_at_valence_band_top_eV": {"+1": 1.0, "-1": 3.2}, "formation_energy_with_fermi_level_in_mid_gap_eV": 1.83, "growth_for_these_energies": {"favours_the_defect": "most", "chemical_potentials_from_elements_at_0_K_eV": {"H": -0.71}, "in_equilibrium_with": ["H₂ gas at 1000 K and 1 bar"]}}, "structure": {"cell": {"a": 3.709, "c": 5.326}, "sites": [["Cu", "1a", 0, 0, 0], ["Al", "1c", 0.5, 0.5, 0.5], ["S", "2g", 0, 0.5, 0.2529]], "relaxed_in": "r²SCAN", "starting_structure": "a calculated one from the Open Quantum Materials Database"}, "ground_state": {"method": "r²SCAN", "program": "our DFT code", "energy_above_hull_meV_per_atom": 13, "magnetic_order": "none"}, "notes_on_the_results": {"notes": ["Aligned by the mean electrostatic potential, HSE06's valence-band top lies 0.79 eV below r²SCAN's, and its conduction-band bottom level with r²SCAN's, whose gap is 1.97 eV with the supercell's settings. Unless it is said below, a deep level stays put while those edges move, so its depth changes by that edge's shift.", "The level (+1/−1) takes more than one electron at once (negative U), and there the charge 0 lies 0.38 eV higher with its hole self-trapped (and its self-interaction taken out).", "At a charge of +1, it has 1 S at 1.36 Å, and one Cu atom has moved 0.7 Å away from it. At a charge of −1, it has 2 Al at 1.71 Å.", "The following capture's numbers are only for information, and aren't settled, since one of its two states is never stable. At a charge of 0 the defect can capture an electron from the conduction-band bottom, which frees 2.03 eV. The atoms then move, by 7.8 amu^½ Å in mass-weighted distance, and give 1.03 eV to phonons, so the emission peaks at 1.00 eV. Of that relaxation, 0.08 eV is the correction for the cell's size, mostly for the ions' polarisation beyond it. The motion and its forces are only those within the cell. By the forces that set off that motion, the phonons' mean energy is 43 meV, and so the Huang–Rhys factor is 24. That makes the band 0.49 eV wide at half its height in the cold, and 0.60 eV at 300 K. The two states' parabolas cross 0.24 eV up, which is the classical barrier to capture without light. Any error in HSE06's gap passes into these energies. This capture is at the level (0/−1), 0.72 eV above the valence-band top and 2.03 eV below the conduction-band bottom. That isn't among the levels above, since the state at a charge of 0 misses being stable by 0.38 eV where it comes nearest. In that state the hole traps itself. It is shared by two Cu, which close from 3.88 to 2.95 Å and hold 33% of its orbital each.", "With the Fermi level at the valence-band top, the formation energy is 2.48 eV at a charge of 0. By these runs that charge is never stable.", "The remaining notes are on the crystal's structure and ground state.", "The crystal lies 13 meV per atom above another structure of this formula, a measured one (COD 9009930) in space group I-42d."]}, "run_times": {"this_property": ["Our DFT code, r²SCAN single point (4 atoms, 108 k-points): 5 s on 4 vCPUs (AMD EPYC).", "Our DFT code, HSE06 single point with band energies (4 atoms, 108 k-points, bands at 1 k-point): 11 s on 16 vCPUs (AMD EPYC).", "Our DFT code, r²SCAN single point with band energies (4 atoms, 256 k-points, bands at 4 k-points): 6 s on 4 vCPUs (AMD EPYC).", "Our DFT code, r²SCAN DFPT Γ-point phonons, permittivity and Born charges with their ground state (4 atoms, 192 k-points, further k-points of its own for the field's response): 41 s on 4 vCPUs (AMD EPYC).", "pydefect, finite-size charge corrections, 16 runs: 2 to 3 s each on 4 vCPUs, summing to 33 s.", "Its runs, timed or not, include those on the perfect crystal, and any on an element, but not those behind its hull of competing phases."]}}